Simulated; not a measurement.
{"formula": "LaPd2Si2", "space_group": "I4/mmm", "property": "relaxed structure and formation energy", "method": {"name": "r²SCAN", "program": "dft", "known_error": "On alloys and other crystals with few anions or none in our tests, it missed measured formation enthalpies by 0.05 eV per atom and volumes by 1.5% on average."}, "notes": ["A learned potential took the relaxation's first steps, and DFT finished it. No distortion of lower symmetry was looked for, except any that an order of spins or orbitals brings, so the crystal may be unstable against one.", "The hull is built from a list of measured and predicted phases of these elements, in the same method. Most of those were relaxed by a learned potential and then loosely by DFT, which in a few left the potential's cell as it was.", "In our tests the cohesive energies of 22 transition metals missed by 0.4 eV per atom on average, and a compound carries its elements' errors in proportion.", "The states at the Fermi level are averaged over about 0.1 eV."], "caution": "Some of these results are doubtful; see the notes after them.", "structure": {"cell": {"a": 4.297, "c": 9.902}, "sites": [["La", "2a", 0, 0, 0], ["Pd", "4d", 0, 0.5, 0.25], ["Si", "4e", 0, 0, 0.3785]], "relaxed_in": "r²SCAN", "before_relaxation": {"source": "a calculated one from the Materials Project", "space_group": "I4/mmm", "cell": {"a": 4.294, "c": 9.921}, "sites": [["La", "2a", 0, 0, 0], ["Pd", "4d", 0, 0.5, 0.25], ["Si", "4e", 0, 0, 0.379]]}}, "values": {"formation_energy_eV_per_atom": -0.958, "energy_above_hull_meV_per_atom": 0, "cohesive_energy_eV_per_atom": 5.25, "band_gap_eV": 0.0, "states_at_fermi_level_per_eV_per_atom": 0.46, "unenhanced_sommerfeld_coefficient_mJ_per_K2_per_mol_of_atoms": 1.08, "density_g_per_cm3": 7.41, "volume_Å3_per_atom": 18.29, "magnetic_order": "none", "dimensions_of_bonding": 3, "is_polar": false, "nearest_neighbours_Å": {"Si–Si": 2.41, "Pd–Si": 2.5, "La–Si": 3.27}, "neighbours": {"La": "8 Si at 3.27 Å and 8 Pd at 3.28 Å [2 more Si at 3.75 Å]", "Pd": "4 Si at 2.50 Å, 4 Pd at 3.04 Å and 4 La at 3.28 Å", "Si": "1 Si at 2.41 Å, 4 Pd at 2.50 Å and 4 La at 3.27 Å [1 more La at 3.75 Å]"}, "lowest_mixture_of_other_formulas": [{"formula": "La7Pd17Si12", "space_group": "C2/m", "share_of_atoms": 0.554, "formation_energy_eV_per_atom": -0.936, "structure_is_by_analogy": true}, {"formula": "La2Pd3Si5", "space_group": "Ibam", "share_of_atoms": 0.385, "formation_energy_eV_per_atom": -0.872, "structure_is_by_analogy": true}, {"formula": "La2Pd3Si3", "space_group": "Pmmn", "share_of_atoms": 0.061, "formation_energy_eV_per_atom": -0.981, "structure_is_from": "OQMD"}], "energy_above_that_mixture_meV_per_atom": -44}, "measured": ["Measured at an unlisted temperature: a = 4.279 Å and c = 9.900 Å (Besnus et al., Zeitschrift für Physik, B 83, 207, 1991; COD 1539730). The relaxed volume is 0.9% larger. Only the cell is compared, since that entry's coordinates are uncertain.", "The measured superconducting critical temperature is 0.39 K (quoted by Kasahara et al., arXiv:0708.0129, 2007).", "The measured Sommerfeld coefficient is 6 mJ/K² per mole of formula units, at a low temperature, from the heat capacity (quoted by Sheikin et al., arXiv:cond-mat/0206573, 2002).", "Measured: Sommerfeld coefficient 1.2 mJ/(K² mol of atoms) (at a low temperature, from the heat capacity)."], "notes_on_the_results": {"notes": ["The formation energy is relative to double hcp La, fcc Pd (ferromagnetic in r²SCAN, unlike the real metal; the moments lower it by about 10 meV per atom) and diamond Si.", "Learned potentials relaxed some other structures of this formula and put them higher, and DFT didn't calculate them, so one may still be lower. The nearest is in space group P4/nmm, and is estimated to lie about 15 meV per atom higher.", "The relaxed crystal is itself among the listed phases, one from the Materials Project, and the Materials Project or the COD lists a sample in its space group.", "No lower state came from starting with parallel spins."]}, "run_times": {"relaxation_and_ground_state": ["r²SCAN single point, 5 runs (5 atoms): from 4 s (400 k-points, light settings) to 14 s (400 k-points, spin-polarised, light settings) on 4 vCPUs, summing to 45 s.", "r²SCAN relaxation (5 atoms, 400 k-points, 7 steps): 22 s on 4 vCPUs (AMD EPYC).", "r²SCAN single point with band energies (5 atoms, 512 k-points, bands at 210 k-points): 12 s on 4 vCPUs (Intel Xeon).", "Together these used 5.3 vCPU-minutes."]}}